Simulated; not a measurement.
{"formula": "Cu2CdGeS4", "space_group": "Pmn2_1", "property": "point defect", "of": {"defect": "Cu on Ge's site"}, "method": {"name": "r²SCAN supercell at one k-point, searched from several starting structures in PBEsol, corrected for its size, and set against HSE06's band edges", "program": "VASP 6.6.1, with our DFT code for the band edges and the permittivity, and pydefect 0.10.1 for the correction", "known_error": "This sort of defect wasn't checked systematically, but donors' levels deeper than 0.1 eV were 0.4 eV from measured ones on average, and anion vacancies' 0.6 eV; formation energies were 0.5 eV off for Schottky and Frenkel pairs, nearly all in halides, and a like calculation of neutral oxygen vacancies was 0.8 eV off."}, "notes": ["Charges from +1 to −3 were calculated, in a supercell of 64 atoms whose images lie 11.9 Å apart. There, at one mean-value k-point, away from Γ, VASP relaxed 15 defect structures with PBEsol, and then, with r²SCAN, the best at each charge that the defect held. A relaxation stops, often at its first step in the second functional, once it is predicted to gain under 4 meV more in the first or 8 meV in the second, and that gain is counted. One that runs out of steps may have up to 50 meV left. The size correction (after Kumagai and Oba) uses a static permittivity of 9.8 to 10.7 by axis.", "Where Cu has a partly filled d or f shell, its levels are less sure, since r²SCAN misplaces such a shell.", "The remaining notes are on the crystal's structure and ground state.", "r²SCAN puts Cu's and Ag's filled d levels too high, so such a compound's gap is typically 0.6 to 1.1 eV too narrow, and can close."], "caution": "Some of these results are doubtful; see the notes after them.", "structure": {"cell": {"a": 7.698, "b": 6.536, "c": 6.293}, "sites": [["Cu", "4b", 0.2494, 0.172, 0], ["Cd", "2a", 0, 0.3423, 0.498], ["Ge", "2a", 0, 0.6776, 0.9958], ["S", "2a", 0, 0.3451, 0.9027], ["S", "2a", 0, 0.7047, 0.3523], ["S", "4b", 0.2304, 0.8449, 0.863]], "relaxed_in": "r²SCAN", "starting_structure": "a measured one from the Crystallography Open Database"}, "values": {"host_band_gap_eV": 1.67, "stable_charges": null, "transition_levels": [{"charges": "0/-1", "above_valence_band_eV": null, "below_conduction_band_eV": null}, {"charges": "-1/-2", "above_valence_band_eV": null, "below_conduction_band_eV": null}], "formation_energy_with_fermi_level_at_valence_band_top_eV": {"0": null, "-1": null, "-2": null, "-3": 5.83}, "formation_energy_with_fermi_level_in_mid_gap_eV": null, "growth_for_these_energies": {"favours_the_defect": "most", "chemical_potentials_from_elements_at_0_K_eV": {"Cu": -0.12, "Ge": 0.0}, "in_equilibrium_with": ["solid CdS from the Materials Project", "solid Cu₅Ge₂S₇ (structure by analogy)"]}, "opposite_growth": {"chemical_potentials_from_elements_at_0_K_eV": {"Cu": -0.36, "Ge": 0.0}, "in_equilibrium_with": ["elemental Ge", "solid Cd₂GeS₄ (structure by analogy)", "solid GeS₂ from the Materials Project"], "adds_to_formation_energy_eV": 0.24}, "unpaired_electrons": {"0": 1, "-1": 2, "-2": 1}}, "ground_state": {"method": "r²SCAN", "program": "our DFT code", "energy_above_hull_meV_per_atom": 0, "magnetic_order": "none"}, "notes_on_the_results": {"notes": ["Aligned by the mean electrostatic potential, HSE06's valence-band top lies 0.69 eV below r²SCAN's, and its conduction-band bottom 0.16 eV above r²SCAN's, whose gap is 0.83 eV with the supercell's settings. Unless it is said below, a deep level stays put while those edges move, so its depth changes by that edge's shift.", "At a charge of 0 the hole has a wide orbital made of the band's own states, so that hole's energy is counted from the valence-band top, and moves with it from r²SCAN to HSE06. It isn't clear whether one of its orbitals shifts with a band edge from r²SCAN to HSE06, which leaves its donor level and its acceptor level unsettled.", "At a charge of −2, with one unpaired electron and 32% of the atoms' spin on one Cu, it has 4 S at 2.27 Å, where Ge had 4 S at 2.25 Å. At a charge of −1, with two unpaired electrons, it has 4 S at 2.26 Å, where Ge had 4 S at 2.25 Å. At a charge of 0, with one unpaired electron and 35% of the atoms' spin on one Cu and one S, it has 4 S at 2.25 Å, where Ge had 4 S at 2.25 Å.", "The following capture's numbers are only for information, and aren't settled, since the energy of one of its two charges isn't. At a charge of −2 the defect can capture a hole from the valence-band top, which frees 1.46 eV. The atoms then move, by 1.4 amu^½ Å in mass-weighted distance, and give 0.09 eV to phonons, so the emission peaks at 1.37 eV. Of that relaxation, 0.04 eV is the correction for the cell's size, mostly for the ions' polarisation beyond it. The motion and its forces are only those within the cell. They relax too little within the cell for the phonons' energy to be told from noise, but by a classical estimate the band is 0.16 eV wide at half its height at 300 K. As it came, that energy is 24 meV, for a Huang–Rhys factor of 3.5, which is only for information. The two states' parabolas cross 5.5 eV up, which is the classical barrier to capture without light. Any error in HSE06's gap passes into these energies. With so little relaxation the barrier can't be told from noise either. In our tests in GaN, this method's emission peaks were 0.15 to 0.9 eV too low.", "This method gives each carrier all of its band edge's move from r²SCAN to HSE06, or none of it, though a carrier may really take a part. Carriers that several atoms near the defect share are given none, which may leave the calculated state too low at a charge of +1, 0, −1 and −2. Carriers in a wide orbital are given all of it, which raises the calculated state by 1.4 eV at a charge of +1, and may be too much. So the energy at a charge of +1, 0, −1 or −2 turns on that, and isn't settled. That leaves the list of stable charges, the formation energy in mid-gap and the levels (0/−1) and (−1/−2) unsettled.", "The closed shell at a charge of −3 didn't come out stable, but may be, since in r²SCAN the size correction and the valence-band top's move to HSE06's come to over two thirds of its level's height.", "These numbers aren't settled, and are only for information. The charges that came out stable are 0, −1 and −2. With the Fermi level at the valence-band top, the formation energy came out at 3.64 eV at a charge of +1, 2.10 eV at 0, 2.31 eV at −1 and 3.77 eV at −2. Counted from the valence-band top, the runs put the level (0/−1) at 0.21 eV and the level (−1/−2) at 1.46 eV. In mid-gap the formation energy came out at 1.47 eV.", "The size correction reaches 1.7 eV, so the energy at a charge of −3 is less sure. Each charge's spin was chosen in PBEsol, at a k-point that splits degenerate levels, so a higher one may be the true one. Only the nearest neighbours are listed, so longer bonds may be left out."]}, "run_times": {"this_property": ["Our DFT code, r²SCAN single point (16 atoms, 36 k-points): 9 s on 4 vCPUs (AMD EPYC).", "Our DFT code, HSE06 single point (16 atoms, 54 k-points): 75 s on 16 vCPUs (AMD EPYC).", "Our DFT code, r²SCAN single point with band energies (16 atoms, 64 k-points, bands at 4 k-points): 14 s on 4 vCPUs (AMD EPYC).", "Our DFT code, r²SCAN DFPT Γ-point phonons, permittivity and Born charges with their ground state (16 atoms, 72 k-points, 504-point k-mesh for the density and further k-points of its own for the field's response): 3.0 min on 16 vCPUs (AMD EPYC).", "pydefect, finite-size charge corrections, 17 runs: 2 s each on 4 vCPUs, summing to 34 s.", "Its runs, timed or not, include those on the perfect crystal, and any on an element, but not those behind its hull of competing phases."]}}